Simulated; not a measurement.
{"formula": "YSbS", "space_group": "I4/mmm", "property": "optical response and colour of a metal", "method": {"name": "r²SCAN", "program": "dft", "known_error": "In our tests on 21 metals, its reflectance near 633 nm missed the measured one by 4 percentage points in the median, but by 19 to 28 in copper, TiN and AuAl₂, and in an earlier test by 38 in VN."}, "notes": ["The spectrum is that of independent particles, without local fields or spin–orbit coupling. The free electrons' damping isn't calculated, but taken as 0.1 eV. The transitions between bands are smeared by 0.1 eV, and their lifetimes, which would smooth peaks and dips, are left out.", "The lowest plasmon is taken as the first energy at which ε₁ rises through zero with an ε₂ under 2, or under 5 if that zero is sharp. The strongest peak of energy loss can lie far higher. Over 8 eV ε₁ often grazes zero, so the plasmon can be many eV wide, and another zero could have counted. Its energy hasn't been tested against measurement."], "caution": "The crystal's structure or ground state is in some doubt; see the notes after the results.", "values": {"unscreened_plasma_energy_of_free_electrons_eV": 5.05, "least_unscreened_plasma_energy_over_polarisations_eV": 0.55, "polarisation_of_plasmon_and_onset": "across c", "lowest_plasmon_eV": 16.65, "interband_onset_eV": null, "reflectance_percent": {"450 nm": 41, "550 nm": 35, "633 nm": 44, "650 nm": 48}, "permittivity_at_633_nm": {"ε1": 1.7, "ε2": 5.5}, "dip_in_reflectance": {"wavelength_nm": 570, "reflectance_percent": 33}, "interband_ε2": {"0.5 eV": 1.6, "0.75 eV": 1.4, "1 eV": 2.3, "1.25 eV": 11, "1.5 eV": 9.0, "2 eV": 5.2, "3 eV": 8.2, "5 eV": 9.4}, "colour_CIELAB": {"L*": 67, "a*": 3, "b*": -4, "C*": 5}, "sunlight_absorbed_by_an_opaque_piece_percent": 48, "daylight_through_a_10_nm_film_percent": 44, "width_of_hyperbolic_range_eV": 0.87, "absorption_of_a_small_sphere_in_water_um2_per_um3": {"400 to 700 nm": 20, "700 to 1350 nm": 6.0}, "mean_interband_ε2_from_800_to_2500_nm": 4.8}, "structure": {"cell": {"a": 4.066, "c": 17.399}, "sites": [["Y", "4e", 0, 0, 0.1548], ["Sb", "4c", 0, 0.5, 0], ["S", "4e", 0, 0, 0.3124]], "relaxed_in": "r²SCAN", "starting_structure": "a calculated one from the Alexandria database"}, "ground_state": {"method": "r²SCAN", "program": "dft", "energy_above_hull_meV_per_atom": 60, "magnetic_order": "none"}, "notes_on_the_results": {"notes": ["A reflectance is a flat surface's at normal incidence, and the colour is that of its mirror reflection in daylight. They and ε are means over polarisations. The film is free-standing, and the sunlight is AM1.5G. The sphere is far smaller than the wavelength, and a value for a range is a mean over photon energy. The dip is the lowest clear local minimum from 390 to 750 nm, and its place is only rough.", "The crystal is so anisotropic that the film is calculated from the whole tensor of ε, and not from its mean. The film's value is the daylight that passes through flat grains which are much wider than the wavelength, averaged over all their orientations, for unpolarised light that falls face on. A single crystal 10 nm thick would pass 42 to 48%, depending on its orientation. A film whose grains are far smaller than its thickness would pass 45%, by Bruggeman's effective medium. We haven't tested either model of the grains against a measured film, and grains of a size between them can give a value outside both.", "The free electrons' plasma energy is 5.05 eV (6.2 across c and 0.5 along c). The plasmon is given for light polarised across c, where the crystal conducts best. That polarisation's ε₁ first rises through zero at 2.12 eV, but with an ε₂ of 6.3 that is too damped to count as a plasmon. The lowest zero that is sharp, or has little loss, is the plasmon at 16.65 eV.", "Up to 8 eV, the mean ε₂ of the transitions between bands has local peaks of 11 at 1.3 eV and 12 at 3.5 eV. For light polarised across c, the ε₂ of the transitions between bands is already over 1 at 0.3 eV, the lowest energy that is looked at, so no onset is given. But it falls under 1 higher up. Counting only energies below 5 eV, it stays there longest from 0.62 eV, and that stretch ends at 1.04 eV. A clear window, in which it stays under 1 just above the plasmon, is looked for only where the plasmon lies under 5 eV.", "At 633 nm, by axis, ε is −3.4 + 6.1i across c and 12 + 4.4i along c. Depending on the polarisation, it reflects 50% across c and 32% along c, a contrast of 18 points.", "Between 0.5 and 5 eV, a small sphere of it in water absorbs with its most prominent peak at 1.97 eV, where its cross-section for each volume is 24 μm² per μm³ and ε is −3.1 + 6.1i for the polarisation that absorbs most. By 5 eV that cross-section has risen further, to 47. The sphere's plasmon needs ε₁ near −3.5 and a small ε₂.", "From 0.3 eV, the lowest energy that is looked at, to 1.17 eV the crystal is hyperbolic: ε₁ is negative for one polarisation and positive for another, and in both larger in size than ε₂. The loss matters least at 0.72 eV, where ε is −75 + 11i across c and 17 + 2.4i along c. Its upper end is set by the negative ε₁, and just beyond it ε is −10 + 11i across c.", "The remaining notes are on the crystal's structure and ground state.", "Another structure of this formula, one built by analogy with a form of YPS, in space group P4/nmm, lies 13 meV per atom below the crystal."]}, "run_times": {"this_property": ["r²SCAN single point with independent-particle optics (6 atoms, 512 k-points, 84 bands, k·p interpolation between the k-points): 48 s on 4 vCPUs (AMD EPYC)."]}}